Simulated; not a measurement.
{"property": "capture of carriers at a defect's level", "host": "β-Ga₂O₃", "formula": "Ga2O3", "space_group": "C2/m", "defect": "Fe on a site of Ga next to Mg on a site of Ga", "symbol": "Fe_Ga–Mg_Ga", "level": "(0/-1)", "lies_on": "site 2 of Ga's 2 kinds (6 O at a mean 2.00 Å in the crystal) and site 2 of Ga's 2 kinds (6 O at a mean 2.00 Å in the crystal)", "series": ["Capture at the levels of Fe_Ga–Mg_Ga in β-Ga₂O₃", "Capture at the (0/-1) level of Fe_Ga in β-Ga₂O₃, alone and with a neighbouring defect", "Capture at the (0/-1) level of Mg_Ga in β-Ga₂O₃, alone and with a neighbouring defect"], "method": "Every value is calculated by DFT, and not measured, in our plane-wave PAW DFT code. Each is under its method's name: the screened hybrid HSE06; DD-r²SCAN, which is r²SCAN with a share of 1/ε∞ = 0.265 of unscreened exact exchange; the middle-range hybrid HISS; or plain r²SCAN, whose gap is too narrow. The cell has 170 sites, on r²SCAN's lattice, with one mean-value k-point and smooth cutoffs centred on 510 eV (HSE06 and HISS) and 540 eV (DD-r²SCAN and r²SCAN). Each charge's start came from a search of many sites, shapes and spins in r²SCAN and HSE06, on an earlier build. HSE06 relaxed those starts. To find two states that a downhill path joins, one charge's structure is then given the other charge and relaxed. Each method relaxed both states at those spins, and followed each along the line through the minima, with closed shells kept unpolarised. Lower electronic states were searched for at both minima's structures, and not at the other points. The points take a looser SCF tolerance than the default, which moved a test's energy by under 0.2 meV. Where the carrier leaves its orbital on the defect, the difference of the two curves is extended as a straight line. Levels have Kumagai and Oba's correction (Phys. Rev. B 89, 195205), and count from that method's own band edges. The ions beyond the cell are added, as a second vibration that a point charge displaces, to the relaxation energies, Huang–Rhys factors, light, barriers and cross-sections. Cross-sections follow Alkauskas, Yan and Van de Walle (Phys. Rev. B 90, 075202), on each method's anharmonic curves. All take HSE06's electron–phonon coupling with the bands within 26 meV of the edge, uncorrected for the cell's charge, and a point charge's Sommerfeld factor at HSE06's harmonic mean mass. That analysis is by our own code. There is no spin–orbit coupling, dispersion term, vibrational entropy or narrowing of the gap by vibrations.", "lab_check": {"result": "This kind missed most of the marks that were set before it was compared with measurements. Only its levels passed. The figures are HSE06's, mostly for Si, Ge and GaN, and no gate oxide or silicon nitride was checked.", "levels": "Passed in HSE06 and DD-r²SCAN, and missed in the other two. 55 of 57 were found, and missed by 0.13 eV on average (10% of the gap), and by up to 0.67. DD-r²SCAN's missed by 0.13, HISS's by 0.18 and r²SCAN's by 0.28. Differences within a host missed by 0.14 eV, which is 90% of their mean size, though those over 0.2 eV had the right sign in 93% of pairs. The only three in oxides (Ga₂O₃ and ZnO) were all about 0.4 eV too shallow (34 to 71% of their depth). HSE06's gaps of GaN and AlN are 8% too narrow, and the other hybrids' 5 to 16% too wide. Oxides' gaps may be further off.", "relaxation_energies": "Missed. 20 were too large by 0.17 eV on average (53% of the measured mean), as an offset and not a factor, and the other hybrids' were larger still. In GaN about 0.07 eV of that comes from how the measured ones are defined. Changes within a host were good to 28%, and those over 0.1 eV had the right sign in 96% of pairs. Ten phonon energies were 37% too low, largely as they leave out the ions beyond the cell.", "light": "Missed. All 16 energies were too low, by 0.45 eV on average (17%; DD-r²SCAN's missed by 12% and HISS's by 11%) and by up to 1.3 in ZnO, though changes over 0.2 eV within a host all had the right sign. Ten widths in GaN were within 11% on average, but their order was unreliable.", "cross_sections": "Missed badly. 30 of 44 got a value. The 16 that release under three times their relaxation energy were off by a median factor of 10, and by up to 10⁵. The other 14 were off by a median factor of about 6,000, and by up to 10¹⁰ or more, nearly all too low, as were all 7 at attractive centres.", "barriers": "Missed. The cross-sections' own had a value for only 11, which missed by 0.02 eV on average, or as much as their size. Of the 16 classical barriers on the curves, 8 were under 0.1 eV, and the rest were 0.12 to 2.3 eV. So a high barrier or a small cross-section here doesn't show that the real capture is slow."}, "known_error": "A random sample, of 69 levels of 25 defects, was repeated in HSE06 in a cell about twice as large, at one k-point. In gaps over 2 eV the levels moved by 0.3% of the gap on average, the relaxation energies by 1.5% of their mean and the barriers by 5% of theirs. In narrower gaps those were 1.3%, 7% and 27%, the last mostly in a few cases. Cross-sections typically moved under twofold, but at worst by over 10⁵ (in Ge). By the later, fuller set of those repeats, about one in nine distances between the minima, and one in seven Huang–Rhys factors, moved by 10% or more. Searching 26 crossings in all coordinates changed their barriers by about 20% of their mean, and lowered 5 by over 0.1 eV. In a small cell, VASP's HSE06 repeated 172 sums of the two relaxation energies to 0.3% of their mean in the wider gaps, and to 0.5% in the narrower. In one more it ended in another electronic state, and was 55% higher. A barrier that rests on an extended curve is rough. Searching 61 defects again, with three times the random moves, found a lower state at 7 of their 183 stable charges (4%).", "definitions": "Q is the mass-weighted distance along the straight line from the higher charge's minimum (x = 0) to the lower's (x = 1). A charge's relaxation energy is its energy at the other's structure above its own minimum. Its phonon energy is from the cell's curvature along Q about that minimum, and its Huang–Rhys factor counts the phonons in its relaxation. A barrier on the curves is the least classical energy at which the two states meet, with the carrier at its band's edge. Tunnelling or a crossing off the line can make a real activation energy far lower, and a repulsive centre's field adds to it. Marcus's is (released − λ)²/4λ, for the mean relaxation energy λ, where the two are within twofold. A capture is inverted if it releases more than the final charge's relaxation energy. Light's energies are vertical ones, between the level and that band's edge. They're given where they lie in the gap and both charges keep the carrier on the defect, and don't show that it glows. A width is at half height, for a Gaussian. It takes one vibration along the line for all those in the cell, and so is narrower than they would give wherever soft and stiff ones both take part. A cross-section is for direct capture by many phonons alone, into one final structure, and is the coefficient over √(3kT/m), with the density-of-states mass. It leaves out capture through excited or hydrogen-like states, other vibrations, Auger capture and light, so a real one can be far larger. The carrier is taken to be in its band, though many oxides trap holes by themselves. A host's atom between the sites, with an empty site beside it, has sometimes just swung aside by about 1 Å, with its bonds whole. A small v is a vacancy.", "notes_with_values_in_HSE06_unless_they_name_another_method": ["In this host HSE06 traps a hole with no defect, about 0.24 eV from its band's edge. So a defect binds one only by as much as its level is deeper than that."], "band_gap_eV": {"HSE06": 4.21, "DD-r²SCAN": 5.54, "HISS": 5.39, "r²SCAN": 3.02}, "level_above_valence_band_eV": {"HSE06": 1.19, "DD-r²SCAN": 1.44, "HISS": 1.33, "r²SCAN": 1.01}, "distance_between_the_minima_u½Å": {"HSE06": 1.84, "DD-r²SCAN": 1.74, "HISS": 1.89, "r²SCAN": 1.79}, "longest_move_of_an_atom_Å": {"HSE06": 0.19, "DD-r²SCAN": 0.17, "HISS": 0.19, "r²SCAN": 0.18}, "part_of_each_relaxation_energy_from_ions_beyond_the_cell_eV": 0.3, "states": [{"charge": 0, "net_spin_μB": 4, "structure_in_HSE06": "One Fe lies on a 6-fold site of Ga, with 6 O at 1.78 to 2.10 Å. One Mg lies on a 6-fold site of Ga, with 6 O at 1.99 to 2.16 Å. Those two atoms are 3.05 Å apart.", "relaxation_energy_eV": {"HSE06": 0.94, "DD-r²SCAN": 0.89, "HISS": 1.0, "r²SCAN": 0.83}, "phonon_energy_meV": {"HSE06": 44, "DD-r²SCAN": 44, "HISS": 45, "r²SCAN": 43}, "Huang_Rhys_factor": {"HSE06": 18.0, "DD-r²SCAN": 17.0, "HISS": 19.0, "r²SCAN": 16.0}}, {"charge": -1, "net_spin_μB": 5, "structure_in_HSE06": "One Fe lies on a 6-fold site of Ga, with 6 O at 1.89 to 2.17 Å. One Mg lies on a 6-fold site of Ga, with 6 O at 2.00 to 2.14 Å. Those two atoms are 3.01 Å apart.", "relaxation_energy_eV": {"HSE06": 1.17, "DD-r²SCAN": 1.13, "HISS": 1.28, "r²SCAN": 1.05}, "phonon_energy_meV": {"HSE06": 44, "DD-r²SCAN": 46, "HISS": 46, "r²SCAN": 42}, "Huang_Rhys_factor": {"HSE06": 23.0, "DD-r²SCAN": 22.0, "HISS": 25.0, "r²SCAN": 22.0}}], "electron_capture": {"reaction": "Fe_Ga–Mg_Ga(0) + e⁻ → Fe_Ga–Mg_Ga(-1)", "centre": "neutral", "energy_released_eV": {"HSE06": 3.02, "DD-r²SCAN": 4.1, "HISS": 4.06, "r²SCAN": 2.01}, "Marcus's_barrier_eV": {"HSE06": 0.92, "DD-r²SCAN": 2.36, "HISS": 1.87, "r²SCAN": 0.3}, "emitted_light_eV": {"HSE06": 1.85, "DD-r²SCAN": 2.97, "HISS": 2.78, "r²SCAN": 0.96}, "its_width_at_0_K_eV": {"HSE06": 0.63, "DD-r²SCAN": 0.63, "HISS": 0.66, "r²SCAN": 0.59}, "absorbed_light_that_frees_the_carrier_eV": {"HSE06": 3.96, "DD-r²SCAN": 5.0, "HISS": 5.07, "r²SCAN": 2.84}, "direct_multiphonon_cross_section_at_300_K_cm²": {"HSE06": 1.4e-21, "DD-r²SCAN": "under 1e-24", "HISS": "under 1e-24", "r²SCAN": 9.1e-18}, "in_HSE06": {"coupling_eV_per_u½Å": 0.014, "coupling_taken_at": "Fe_Ga–Mg_Ga(-1)", "Sommerfeld_factor_at_300_K": 1.0, "coefficient_at_300_K_cm³_per_s": 3.3e-14, "cross_section_cm²": {"150 K": 2.5e-22, "450 K": 1.1e-20}, "its_activation_energy_near_300_K_eV": 0.11}}, "hole_capture": {"reaction": "Fe_Ga–Mg_Ga(-1) + h⁺ → Fe_Ga–Mg_Ga(0)", "centre": "attractive", "energy_released_eV": {"HSE06": 1.19, "DD-r²SCAN": 1.44, "HISS": 1.33, "r²SCAN": 1.01}, "barrier_rests_on_an_extended_curve_in": "HSE06, DD-r²SCAN, HISS and r²SCAN", "barrier_on_the_curves_eV": {"HSE06": 0.02, "HISS": 0.04, "r²SCAN": 0.01}, "Marcus's_barrier_eV": {"HSE06": 0.0, "DD-r²SCAN": 0.04, "HISS": 0.01, "r²SCAN": 0.0}, "emitted_light_eV": {"HSE06": 0.25, "DD-r²SCAN": 0.54, "HISS": 0.32, "r²SCAN": 0.18}, "absorbed_light_that_frees_the_carrier_eV": {"HSE06": 2.35, "DD-r²SCAN": 2.57, "HISS": 2.61, "r²SCAN": 2.06}, "doubts_on_the_cross_section": "A value over 1.1e-14 cm² passes what s-wave scattering allows at 300 K, so it only shows that the capture is very fast.", "direct_multiphonon_cross_section_at_300_K_cm²": {"HSE06": 5.4e-14, "DD-r²SCAN": 7.7e-15, "HISS": 4e-14, "r²SCAN": 6.5e-14}, "its_range_among_the_hybrids_in_decades": 0.8, "in_HSE06": {"coupling_eV_per_u½Å": 0.013, "coupling_taken_at": "Fe_Ga–Mg_Ga(0)", "Sommerfeld_factor_at_300_K": 28.0, "coefficient_at_300_K_cm³_per_s": 3.2e-07, "cross_section_cm²": {"150 K": 1e-13, "450 K": 3.7e-14}, "its_activation_energy_near_300_K_eV": -0.02}}, "agreement_between_methods": {"the_level_lies": {"in the gap's lower half": "HSE06, DD-r²SCAN, HISS and r²SCAN"}, "the_lower_barrier_on_the_curves_is": {"the hole's": "HSE06, DD-r²SCAN, HISS and r²SCAN"}, "the_electron's_capture_is": {"inverted": "HSE06, DD-r²SCAN, HISS and r²SCAN"}, "the_hole's_capture_is": {"inverted": "HSE06, DD-r²SCAN, HISS and r²SCAN"}, "range_of_λ_among_the_hybrids_as_percent_of_its_mean": 12}, "atoms_in_HSE06": {"orbital_that_takes_the_carrier": "By Löwdin's projections at x = 0.5 and one k-point, which can make like atoms differ, it has 27% on Fe1 (mostly d), 23% on O1 (mostly p), 13% on O4 (mostly p), 12% on O2 (mostly p) and 11% on O3 (mostly p), and 1% on the half of the atoms that is furthest from the defect.", "bonds_and_near_distances_that_change_most_Å_from_0_to_-1": ["O4–Fe1 1.969 → 2.173", "O3–Fe1 1.953 → 2.070", "O1–Fe1 1.785 → 1.894", "O2–Fe1 1.887 → 1.985", "O4–Ga1 2.095 → 1.998", "O1–Mg1 2.133 → 2.041"], "columns": "atom | place at x = 0, in Å from the defect's middle | move to x = 1, in Å | moments at x = 0 and 1, in μB | Bader charges likewise", "nearest_atoms": ["Fe1 | -0.01 1.53 -0.01 | 0.03 -0.04 -0.06 | 3.54 4.22 | 2.04 1.96", "Mg1 | 0.01 -1.53 0.01 | 0.01 0.01 -0.02 | 0.01 0.01 | 1.76 1.75", "O1 | 0.35 0.22 -1.17 | 0.07 -0.16 -0.07 | 0.07 0.18 | -1.17 -1.36", "O2 | 0.32 2.98 -1.16 | 0.04 0.10 -0.04 | 0.05 0.12 | -1.22 -1.33", "O3 | -0.14 0.14 1.37 | 0.01 -0.09 0.06 | 0.03 0.09 | -1.30 -1.38", "O4 | -0.16 2.97 1.32 | 0.03 0.13 0.07 | -0.02 0.06 | -1.26 -1.35", "O5 | -1.95 1.53 -0.37 | 0.02 0.00 -0.01 | 0.14 0.10 | -1.30 -1.33", "O6 | -1.94 -1.49 -0.39 | -0.01 -0.02 0.01 | 0.00 0.00 | -1.39 -1.39", "O8 | 1.96 -1.48 0.70 | 0.01 -0.04 0.02 | 0.00 0.00 | -1.40 -1.39", "O9 | 1.97 1.55 0.68 | -0.02 0.00 0.00 | 0.10 0.09 | -1.33 -1.34", "O10 | -0.13 -3.09 1.41 | 0.00 -0.02 0.00 | 0.00 0.00 | -1.39 -1.39", "Ga1 | 1.80 3.03 2.06 | -0.05 0.01 0.01 | 0.00 0.01 | 2.05 2.05"]}, "curves_in_HSE06": {"columns": "x | Q in u½Å | the cell's energy in eV above its own minimum, of Fe_Ga–Mg_Ga(0) | of Fe_Ga–Mg_Ga(-1). Brackets mark a point that the curve leaves out, as one charge's electrons are changing their state there or before it, and a dash one that wasn't obtained.", "points": ["-1.56 | -2.87 | 2.639 | (6.312)", "-1.20 | -2.20 | 1.432 | 4.821", "-0.82 | -1.52 | 0.629 | 3.178", "-0.44 | -0.80 | 0.163 | 1.882", "0.00 | 0.00 | 0.000 | 0.871", "0.25 | 0.46 | 0.047 | 0.478", "0.50 | 0.92 | 0.179 | 0.207", "0.75 | 1.38 | 0.384 | 0.051", "1.00 | 1.84 | 0.643 | 0.000", "1.41 | 2.60 | (1.039) | 0.131", "1.89 | 3.49 | – | 0.585", "2.40 | 4.42 | – | 1.385", "2.95 | 5.43 | – | 2.584"]}, "host_crystal": {"primitive_cell_Å": ["0.0000 3.0398 0.0000", "-1.3888 0.0000 5.6410", "6.1283 -1.5199 0.0022"], "supercell_matrix": [[-2, -2, -1], [-4, 1, 0], [1, -1, -2]], "nearest_image_Å": 12.6, "means_over_directions_in_r²SCAN": {"optical_permittivity": 3.78, "static_permittivity": 11.0, "mean_longitudinal_optical_phonon_meV": 80}, "masses_of_one_band_and_valley_in_HSE06": {"electron": {"density_of_states": 0.27, "harmonic_mean": 0.27}, "hole": {"density_of_states": 3.7, "harmonic_mean": 3.6}}}, "run_times": ["HSE06 relaxation and search for lower electronic states in our DFT code, 3 runs (170 atoms): 32 to 65 s each on one H100.", "HSE06 in our DFT code: both charges' relaxations, the points of both curves, and the searches for lower electronic states (170 atoms): 292 s on one H100.", "HSE06 relaxation of the perfect supercell, and band edges in the primitive cell, in our DFT code (170 atoms): 19 s on one H200.", "HSE06 electron–phonon couplings with the band edges in our DFT code (170 atoms): 297 s on one H100.", "DD-r²SCAN in our DFT code: both charges' relaxations, the points of both curves, and the searches for lower electronic states (170 atoms): 386 s on one H100.", "DD-r²SCAN relaxation of the perfect supercell, and band edges in the primitive cell, in our DFT code (170 atoms): 17 s on one H200.", "HISS in our DFT code: both charges' relaxations, the points of both curves, and the searches for lower electronic states (170 atoms): 355 s on one H100.", "HISS relaxation of the perfect supercell, and band edges in the primitive cell, in our DFT code (170 atoms): 51 s on one H200.", "r²SCAN in our DFT code: both charges' relaxations, the points of both curves, and the searches for lower electronic states (170 atoms): 1,716 s on 32 vCPUs (Intel Xeon 6975P-C).", "r²SCAN relaxation of the perfect supercell, and band edges in the primitive cell, in our DFT code (170 atoms): 20 s on 32 vCPUs (AMD EPYC)."]}